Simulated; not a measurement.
{"title": "Selective deposition: binding and first reactions of Ti(NMe₂)₄ [tetrakis(dimethylamido)titanium] on amorphous Si₃N₄ with 4.3 NH₂ and 4.3 NH per nm²", "notation": "A star marks what is bound to the surface. NMe₂ is dimethylamido.", "series": [{"series": "Selective deposition: Ti(NMe₂)₄ [tetrakis(dimethylamido)titanium] on each surface", "what_changes": "the surface"}, {"series": "Selective deposition: each precursor on amorphous Si₃N₄ with 4.3 NH₂ and 4.3 NH per nm²", "what_changes": "the precursor"}], "method": {"slab": "The slab was cut from a glass that learned NEP potentials quenched from the melt, and that r²SCAN+rVV10 relaxed to zero stress. Its lower part is held, and the cut bonds there are capped with H. The learned PET-MAD-S 1.6 annealed both the glass and the slab's top, and r²SCAN+rVV10 then chose among several forms. For this record DFT relaxed all but the 39 held atoms of the slab's 105 (Si₃₁N₄₆H₂₈), in a periodic cell of 10.73 by 10.87 Å at 87° (1.16 nm²) that is 32.5 Å high.", "dft": "Plane-wave PAW DFT, with a cutoff of 510 eV (around which the plane waves fade out), the Γ point alone, Gaussian smearing of 0.01 eV and a dipole correction. Each gas is one molecule in a box, at the same cutoff. Structures were converged on r²SCAN+rVV10's own forces, to 0.03 eV/Å unless a doubt says otherwise, by our optimiser, in which a learned potential only chooses the next point. Each energy is then a single point with a search for lower electronic states, magnetic ones included. The values in HSE06-D3(BJ), optB88-vdW, rev-vdW-DF2 and ωB97M-V are such single points on r²SCAN+rVV10's structures, and not those methods' own minima or saddles.", "search_for_poses": "Poses of the whole molecule were proposed by the learned potential PET-MAD-S 1.6.0 and another learned potential, from 240 starts and by brief heating. DFT relaxed 7 of the lowest. The bound state is the lowest that stayed whole, of those and of the reactions' own starts, and a lower one may exist.", "search_for_reactions": "The sorts of reaction were chosen by rule, from the molecule's groups and the face's sites. Each was searched with the potential PET-MAD (PET-MAD-S 1.6, learned from r²SCAN without spin), with D3(BJ) added, from many docked starts at a few sites of each kind and from the lowest poses, by climbing from half-made bonds and by driving them. A second search with a learned potential proposed further paths. DFT followed the likeliest paths of the likeliest sorts, going by their tops and by how firmly their products are held. A product is its own path's, and a lower one may lie at another site. A saddle has a negative curvature in DFT, and was followed down on both sides. No barrier was searched for between the gas, the bound state and a path's own start. A lower path, or another reaction altogether, may exist.", "warnings": "The optimiser's points go through the program's interface for dynamics, which can warn of a trajectory's energy whenever the search jumps to an unrelated structure. A real change of electronic state at a given structure shows against its single point, and is then listed as a doubt.", "states": "All of these are r²SCAN+rVV10's, unless a key names another method. An atom's number is its place in the cell, and a bonded neighbour is any atom within about 1.3 times the sum of the covalent radii, which at a saddle can be a mere contact. Energies count from the surface before the step, with any arriving gas far away. An imaginary wavenumber is from DFT's curvature along a direction that the optimiser's model gave, so its size is a lower limit. A slab's gap and edges are those of the whole thin slab at its k-points, surface states and underside included, so they aren't the material's own. Where a molecule has no bound empty level, its LUMO is a state of its box. The dipole is the whole cell's, and is positive where its positive end is on top. Lists of vibrations hold the other atoms still, and so can give a smaller imaginary one. Positions are those of the molecule and the atoms that hold it, with the vacuum along +z."}, "known_errors": ["This method's transition states missed our check against measurements: r²SCAN+rVV10 put 18 of 19, mostly of small molecules on silicon and metals, lower against the gas than experiments do, and was off by 0.38 eV on average (76% of their mean size, or 3.7 decades in a rate at 250 °C), and rev-vdW-DF2 by 0.30 eV (59%). A second check judged r²SCAN+rVV10's mean errors by pass marks that we fixed beforehand. Its measurements are mostly of small molecules, and its desorptions mostly of weakly bound ones, near 200 K. The 55 free-energy barriers to desorption from metals were 22% off, mostly too high, which passes, but is no better than guessing one value for all (rev-vdW-DF2 was 30% off, mostly too low, and misses). Without Au and Ag r²SCAN+rVV10's error is 32%, which would miss. The 31 on bare oxides and graphite were 18% off, which passes (rev-vdW-DF2 was 29% off, and misses). The 20 prefactors of desorption were 1.5 decades off, mostly too high, which only just passes, but is no better than guessing one value for all. The 16 free-energy barriers to a first reaction on metals were 26% off, mostly too low, which misses (rev-vdW-DF2 was 26% off, mostly too low, and misses). The 14 free-energy barriers to a layer's decomposition on metals were 51% off, mostly too high, which misses, and is no better than guessing one value for all (rev-vdW-DF2 was 50% off, and misses). The worst was four times too high, in a perfect layer that left its fragments no free site, and 3 more layers gave no value. The 10 chances that a precursor reacts at a collision were 4.2 decades off, too high in 8, which misses, and is no better than guessing one value for all (rev-vdW-DF2 was 4.0 decades off, too high in 8, and misses). About half of those references are our estimates from the dose that saturates a face, whereas the calculation is for its best site. The 12 chances that H₂ or CH₄ reacts at a collision with a metal were 1.6 decades off, too high in 12, which passes (rev-vdW-DF2 was 1.0 decades off, too high in 10, and passes). The 43 full layers' densities were 27% off, which misses. On metals the outcome was right for 42 of 43 molecules that react on heating, and 18 of 27 that leave whole, which misses. Another 5 of its slowest cases hadn't ended. No rate was checked for a precursor of Mo, Ru or Hf, on a native oxide, or for any precursor on a layer.", "In r²SCAN+rVV10, 39 bound states moved by 0.02 eV on average (1% of the binding), and by 0.2 eV at most. The tops of 34 fastest reactions moved by 0.11 eV (11% of the barrier): four were lower by 0.1 to 0.5 eV, and three were higher, the worst by 0.8 and 1.2 eV. Once a slower reaction's top fell by 0.5 eV, which made it the fastest. Both searches share their potentials and their rules for sites, so they can miss the same path.", "Outside the rates, energies are electronic ones, extrapolated to no smearing, with no zero-point, thermal or entropy terms and no spin–orbit coupling. They hold for this slab and coverage, and the slab's size wasn't varied for this case.", "The face is one ideal slab, without steps, defects or impurities other than any that its description names, and it carries one such molecule in each cell.", "These are calculated steps on ideal slabs, and no forecast of whether or where a film grows, even where the methods agree. A rule that we built on such steps called 22 of 50 published cases of selective deposition rightly (44%), where always saying “no selectivity” gets 25.", "The Si₃N₄ slab isn't in its lowest form. The values here count from the slab as it was prepared, unless they say otherwise."], "doubts": ["This is one patch of 1.2 nm² of one glass, whose sites differ from each other and from other patches'. Its top has tetrahedra that share an edge, which may be unusually reactive."], "binding": {"value": {"quantity": "adsorption energy, which is negative where it binds. With its sign turned it's the barrier to desorption, if none lies in the way of adsorption", "eV": {"r²SCAN+rVV10": -0.92, "HSE06-D3(BJ)": -1.04, "optB88-vdW": -1.13, "rev-vdW-DF2": -0.82, "ωB97M-V": -1.0}, "agreement": "The slab's 5 methods with dispersion agree on the sign, and span 0.31 eV, or 34% of r²SCAN+rVV10's value."}, "relaxed_poses_above_the_lowest_in_r²SCAN+rVV10_eV": "0.00, 0.02, 0.02, 0.03, 0.05, 0.11, 0.19. These are the relaxations' own energies, before any search for a lower magnetic state.", "held_by": "1 hydrogen bond between its N and the face's H", "shortest_distances_Å": {"its N to the face's H": 2.11}, "states": {"the surface alone": {"bonded_neighbours_Å": {"H102": "N100 1.01"}, "bader_charges_e": {"H102": 0.38}, "gap_eV": {"r²SCAN+rVV10": 3.77, "HSE06-D3(BJ)": 4.4}, "band_edges_from_the_vacuum_eV": {"r²SCAN+rVV10": {"highest_filled": -4.53, "lowest_empty": -0.76}, "HSE06-D3(BJ)": {"highest_filled": -5.15, "lowest_empty": -0.75}}, "dipole_e_Å": 0.48}, "the free molecule": {"bonded_neighbours_Å": {"Ti106": "N117 1.91, N135 1.91, N126 1.91, N108 1.91", "N126": "C125 1.44, C127 1.45, Ti106 1.91"}, "bader_charges_e": {"Ti106": 2.07, "N126": -1.22}, "homo_lumo_gap_eV": {"r²SCAN+rVV10": 3.47, "HSE06-D3(BJ)": 4.55}}, "the bound molecule": {"bonded_neighbours_Å": {"H102": "N100 1.02", "Ti106": "N108 1.89, N135 1.91, N117 1.92, N126 1.95", "N126": "C127 1.45, C125 1.45, Ti106 1.95"}, "bader_charges_e": {"H102": 0.42, "Ti106": 2.07, "N126": -1.23, "sum over the atoms from the gas": 0.01}, "gap_eV": {"r²SCAN+rVV10": 3.16, "HSE06-D3(BJ)": 4.24}, "dipole_e_Å": 0.5}}, "vibrations": {"method": "r²SCAN+rVV10, harmonic, with imaginary wavenumbers written as negative", "moving_atoms": "C8H25N4Ti", "zero_point_energy_less_the_reactants_eV": 0.03, "wavenumbers_per_cm": [3300, 3093, 3092, 3080, 3073, 3073, 3061, 3052, 3012, 2984, 2970, 2966, 2960, 2960, 2960, 2950, 2945, 2934, 2930, 2926, 2925, 2922, 2917, 2907, 2905, 1512, 1506, 1504, 1502, 1488, 1486, 1484, 1481, 1479, 1477, 1475, 1470, 1466, 1464, 1457, 1454, 1452, 1448, 1445, 1445, 1432, 1427, 1425, 1421, 1282, 1275, 1269, 1267, 1193, 1187, 1174, 1166, 1163, 1142, 1141, 1139, 1138, 1097, 1095, 1093, 1091, 1074, 1072, 1071, 1070, 984, 973, 963, 959, 634, 602, 586, 579, 525, 370, 357, 340, 319, 310, 304, 295, 278, 274, 238, 229, 226, 218, 210, 201, 197, 195, 192, 158, 147, 133, 118, 108, 93, 85, 66, 62, 59, 53, 47, 35, 28, 23, 16, 15]}, "positions_Å": "N100 7.01 7.65 14.00; H102 7.47 7.87 14.87; Ti106 6.20 8.46 17.43; C107 5.54 10.71 15.96; N108 5.55 10.23 17.32; C109 5.04 11.19 18.27; H110 4.53 10.95 15.60; H111 6.17 11.61 15.83; H112 5.94 9.94 15.28; H113 5.63 12.12 18.26; H114 5.07 10.77 19.28; H115 4.00 11.46 18.04; C116 5.27 5.85 16.45; N117 4.99 7.27 16.53; C118 3.77 7.61 15.84; H119 5.32 5.49 15.41; H120 6.21 5.60 16.95; H121 4.47 5.26 16.94; H122 3.58 8.68 15.89; H123 2.90 7.09 16.29; H124 3.80 7.31 14.78; C125 8.84 9.52 16.34; N126 8.06 8.41 16.83; C127 8.87 7.22 16.98; H128 8.24 10.43 16.28; H129 9.27 9.33 15.34; H130 9.70 9.73 17.00; H131 8.29 6.41 17.43; H132 9.25 6.85 16.01; H133 9.73 7.40 17.63; C134 5.21 7.09 19.92; N135 6.19 7.92 19.26; C136 7.25 8.32 20.16; H137 4.43 6.79 19.21; H138 5.67 6.18 20.34; H139 4.73 7.62 20.75; H140 7.99 8.93 19.63; H141 6.86 8.91 21.00; H142 7.77 7.45 20.58"}, "reactions": [{"sort": "exchange of its NMe₂ with the face's N–H", "equation": "N–H* + Ti(NMe₂)₄ → N–Ti(NMe₂)₃* + HNMe₂", "reacting_bonds": {"where_the_path's_search_began": "at an NH₂ bonded to one Si, with that group's own hydrogen, from a start that also touches an NH bonded to two Si", "bonds_to_form": ["H102–N108", "Ti106–N100"], "bonds_to_break": ["N100–H102"], "pairs_that_the_search_drew_together": ["Ti106–N67"], "bonds_free_to_break_or_stay": ["Ti106–N108"]}, "outcome": "One saddle was found on the path. The product has a lower form, which DFT relaxed from another start, and the way to it wasn't calculated.", "values": [{"quantity": "barrier, from the bound molecule to the highest saddle", "eV": {"r²SCAN+rVV10": 0.51, "HSE06-D3(BJ)": 0.56, "optB88-vdW": 0.54, "rev-vdW-DF2": 0.55, "ωB97M-V": 0.66}, "agreement": "The slab's 5 methods with dispersion span 0.15 eV, or 29% of r²SCAN+rVV10's value."}, {"quantity": "energy of the highest saddle, from the reactants apart", "eV": {"r²SCAN+rVV10": -0.4, "HSE06-D3(BJ)": -0.48, "optB88-vdW": -0.59, "rev-vdW-DF2": -0.27, "ωB97M-V": -0.34}, "agreement": "The slab's 5 methods with dispersion agree on the sign, and span 0.32 eV, or 80% of r²SCAN+rVV10's value."}, {"quantity": "reaction energy with all the products on the surface, from the reactants apart", "eV": {"r²SCAN+rVV10": -0.86, "HSE06-D3(BJ)": -0.94, "optB88-vdW": -1.04, "rev-vdW-DF2": -0.68, "ωB97M-V": -0.95}, "agreement": "The slab's 5 methods with dispersion agree on the sign, and span 0.36 eV, or 42% of r²SCAN+rVV10's value."}, {"quantity": "reaction energy with the by-product in the gas, from the reactants apart", "eV": {"r²SCAN+rVV10": -0.63, "HSE06-D3(BJ)": -0.83, "optB88-vdW": -0.76, "rev-vdW-DF2": -0.52, "ωB97M-V": -0.77}, "agreement": "The slab's 5 methods with dispersion agree on the sign, and span 0.31 eV, or 49% of r²SCAN+rVV10's value."}, {"quantity": "the same, with the product in its settled form", "eV": {"r²SCAN+rVV10": -0.74, "HSE06-D3(BJ)": -0.95, "optB88-vdW": -0.87, "rev-vdW-DF2": -0.64, "ωB97M-V": -0.87}, "agreement": "The slab's 5 methods with dispersion agree on the sign, and span 0.31 eV, or 42% of r²SCAN+rVV10's value."}, {"quantity": "desorption energy of the by-product, which includes the surface's relaxation afterwards, with no barrier searched for", "eV": {"r²SCAN+rVV10": 0.23, "HSE06-D3(BJ)": 0.11, "optB88-vdW": 0.28, "rev-vdW-DF2": 0.15, "ωB97M-V": 0.18}, "agreement": "The slab's 5 methods with dispersion agree on the sign, and span 0.17 eV, or 74% of r²SCAN+rVV10's value."}], "states": [{"state": "the path's start", "is": "a minimum", "energy_eV": -0.74, "lengths_Å": {"H102–N108": 2.35, "Ti106–N100": 2.58, "N100–H102": 1.02, "Ti106–N67": 4.24, "Ti106–N108": 1.96}, "bonded_neighbours_Å": {"N67": "H88 1.02, Si60 1.74, Si52 1.77", "N100": "H101 1.01, H102 1.02, Si64 1.75, Ti106 2.58", "H102": "N100 1.02", "Ti106": "N117 1.93, N135 1.94, N126 1.94, N108 1.96, N100 2.58", "N108": "C107 1.45, C109 1.45, Ti106 1.96"}, "bader_charges_e": {"N67": -1.98, "N100": -1.57, "H102": 0.39, "Ti106": 2.08, "N108": -1.21, "sum over the atoms from the gas": -0.03}, "gap_eV": {"r²SCAN+rVV10": 2.89, "HSE06-D3(BJ)": 3.96}, "dipole_e_Å": 0.15}, {"state": "the saddle", "is": "a saddle", "energy_eV": -0.4, "lengths_Å": {"H102–N108": 1.3, "Ti106–N100": 2.3, "N100–H102": 1.28, "Ti106–N67": 4.01, "Ti106–N108": 2.14}, "angles_deg": {"N100–H102–N108": 148, "Ti106–N108–H102": 74, "H102–N100–Ti106": 68, "N108–Ti106–N100": 68}, "imaginary_wavenumber_per_cm": 1083, "bonded_neighbours_Å": {"N67": "H88 1.02, Si60 1.72, Si52 1.75", "N100": "H101 1.02, H102 1.28, Si64 1.72, Ti106 2.30", "H102": "N100 1.28, N108 1.30", "Ti106": "N135 1.91, N126 1.92, N117 1.95, N108 2.14, N100 2.30", "N108": "H102 1.30, C107 1.45, C109 1.45, Ti106 2.14"}, "bader_charges_e": {"N67": -2.02, "N100": -1.73, "H102": 0.48, "Ti106": 2.08, "N108": -1.21}, "gap_eV": {"r²SCAN+rVV10": 2.88, "HSE06-D3(BJ)": 3.92}, "dipole_e_Å": 0.43}, {"state": "the path's end", "is": "a minimum", "energy_eV": -0.86, "lengths_Å": {"H102–N108": 1.02, "Ti106–N100": 2.07, "N100–H102": 2.33, "Ti106–N67": 3.93, "Ti106–N108": 2.28}, "bonded_neighbours_Å": {"N67": "H88 1.02, Si60 1.71, Si52 1.75", "N100": "H101 1.02, Si64 1.70, Ti106 2.07", "H102": "N108 1.02", "Ti106": "N135 1.90, N126 1.93, N117 2.00, N100 2.07, N108 2.28", "N108": "H102 1.02, C109 1.47, C107 1.47, Ti106 2.28"}, "bader_charges_e": {"N67": -2.04, "N100": -1.76, "H102": 0.38, "Ti106": 2.1, "N108": -1.09}, "gap_eV": {"r²SCAN+rVV10": 2.91, "HSE06-D3(BJ)": 3.94}, "dipole_e_Å": 0.54}, {"state": "the surface after the step", "is": "a minimum", "lengths_Å": {"Ti106–N100": 1.93, "Ti106–N67": 3.86}, "bonded_neighbours_Å": {"N67": "H88 1.01, Si60 1.72, Si52 1.75", "N100": "H101 1.02, Si64 1.73, Ti106 1.93", "Ti106": "N126 1.90, N135 1.90, N117 1.92, N100 1.93"}, "bader_charges_e": {"N67": -2.01, "N100": -1.71, "Ti106": 2.08}, "gap_eV": {"r²SCAN+rVV10": 2.9, "HSE06-D3(BJ)": 4.04}, "band_edges_from_the_vacuum_eV": {"r²SCAN+rVV10": {"highest_filled": -4.47, "lowest_empty": -1.57}, "HSE06-D3(BJ)": {"highest_filled": -5.1, "lowest_empty": -1.06}}, "dipole_e_Å": 0.53}, {"state": "the leaving gas", "is": "a molecule of C₂H₇N", "lengths_Å": {"H102–N108": 1.01}, "bonded_neighbours_Å": {"H102": "N108 1.01", "N108": "H102 1.01, C107 1.45, C109 1.45"}, "bader_charges_e": {"H102": 0.34, "N108": -1.03}, "homo_lumo_gap_eV": {"r²SCAN+rVV10": 5.14, "HSE06-D3(BJ)": 5.59}}, {"state": "the settled product", "bonded_neighbours_Å": {"N67": "H88 1.01, Si60 1.71, Si52 1.74", "N100": "H101 1.02, Si64 1.72, Ti106 1.93", "Ti106": "N117 1.90, N135 1.90, N100 1.93, N126 1.93"}, "bader_charges_e": {"N67": -2.03, "N100": -1.73, "Ti106": 2.08}, "gap_eV": {"r²SCAN+rVV10": 2.95, "HSE06-D3(BJ)": 4.08}, "dipole_e_Å": 0.59}], "vibrations_at_its_top": {"method": "r²SCAN+rVV10, harmonic, with imaginary wavenumbers written as negative", "moving_atoms": "C8H26N5Ti", "zero_point_energy_less_the_reactants_eV": -0.03, "wavenumbers_per_cm": [3482, 3111, 3093, 3091, 3086, 3080, 3065, 3052, 3050, 2999, 2992, 2986, 2984, 2981, 2977, 2949, 2946, 2941, 2939, 2933, 2929, 2928, 2919, 2912, 2910, 1672, 1549, 1506, 1503, 1500, 1497, 1487, 1486, 1483, 1482, 1479, 1475, 1472, 1470, 1468, 1464, 1460, 1457, 1448, 1443, 1440, 1437, 1424, 1421, 1416, 1415, 1264, 1259, 1258, 1252, 1175, 1171, 1168, 1163, 1156, 1139, 1138, 1133, 1096, 1095, 1092, 1085, 1075, 1063, 1063, 1060, 1007, 979, 959, 953, 949, 750, 598, 569, 558, 553, 531, 468, 401, 386, 362, 359, 332, 324, 315, 296, 288, 266, 265, 246, 243, 239, 222, 211, 206, 195, 194, 182, 170, 155, 141, 137, 126, 120, 109, 104, 95, 76, 73, 62, 48, 35, 32, 26, -1074]}, "positions_Å": {"the saddle": "Si52 4.71 7.95 11.61; Si60 4.38 10.71 12.26; Si64 7.89 7.49 12.57; N67 5.27 9.28 12.60; H88 5.57 9.13 13.56; N100 6.96 7.41 14.02; H101 6.05 7.02 13.81; H102 7.44 6.59 14.88; Ti106 6.79 8.23 16.17; C107 9.30 6.34 16.12; N108 7.85 6.37 16.10; C109 7.28 5.35 16.95; H110 9.73 6.75 17.04; H111 9.66 5.30 16.01; H112 9.70 6.90 15.27; H113 7.58 4.34 16.61; H114 6.19 5.39 16.93; H115 7.59 5.45 17.99; C116 7.88 8.69 18.91; N117 6.74 8.27 18.12; C118 5.75 7.65 18.96; H119 8.35 7.85 19.43; H120 8.64 9.17 18.28; H121 7.58 9.41 19.69; H122 4.90 7.30 18.37; H123 5.37 8.36 19.72; H124 6.16 6.79 19.52; C125 9.09 9.91 15.73; N126 7.65 9.93 15.94; C127 7.22 11.20 16.47; H128 9.42 8.92 15.39; H129 9.64 10.16 16.65; H130 9.40 10.61 14.94; H131 6.13 11.23 16.56; H132 7.66 11.40 17.46; H133 7.51 12.03 15.80; C134 4.16 7.04 15.48; N135 4.89 8.18 15.99; C136 4.00 9.19 16.51; H137 3.59 7.27 14.57; H138 4.83 6.20 15.23; H139 3.45 6.66 16.23; H140 4.57 9.95 17.05; H141 3.43 9.68 15.72; H142 3.28 8.75 17.22", "the surface after the step": "Si52 4.71 7.94 11.62; Si60 4.37 10.71 12.25; Si64 7.89 7.50 12.56; N67 5.28 9.29 12.58; H88 5.61 9.12 13.53; N100 6.98 7.45 14.02; H101 6.50 6.55 14.07; Ti106 7.00 8.13 15.83; C116 9.12 6.97 17.74; N117 7.90 6.88 16.98; C118 7.41 5.52 16.89; H119 9.94 6.39 17.28; H120 9.45 8.01 17.81; H121 8.99 6.59 18.76; H122 6.45 5.49 16.37; H123 7.25 5.08 17.89; H124 8.10 4.86 16.34; C125 9.20 9.89 15.77; N126 7.77 9.86 15.98; C127 7.24 11.12 16.46; H128 9.56 8.91 15.45; H129 9.74 10.16 16.69; H130 9.49 10.59 14.97; H131 6.15 11.05 16.58; H132 7.68 11.40 17.42; H133 7.44 11.93 15.75; C134 3.94 7.92 15.69; N135 5.18 8.24 16.37; C136 4.98 8.56 17.76; H137 3.27 8.79 15.66; H138 4.12 7.59 14.67; H139 3.40 7.11 16.21; H140 5.93 8.78 18.25; H141 4.33 9.45 17.88; H142 4.50 7.73 18.31"}}], "rates": {"about": "Rates are by transition-state theory, from each named method's energies on r²SCAN+rVV10's structures, with a value for each temperature. The spread is the range of the methods' logarithms. rev-vdW-DF2 and optB88-vdW are close kin, so their agreement shows little. Gases are ideal, with their translation, rigid rotation, symmetry number and spin. Calculated vibrations are r²SCAN+rVV10's harmonic ones, of the whole molecule and of the surface's light atoms that it engages. A small imaginary one counts as real, and any under 50 cm⁻¹ is raised to that. Every site is taken to cover 0.2 nm², to match the calculated one, to ignore its neighbours and to trap each molecule that strikes it while it's empty. Desorption follows from that by detailed balance. “At once” marks a constant over kT/h, about 10¹³ s⁻¹, where this theory fails and no spread is given. A reaction's rate is how fast an unreacted site is converted for good, if that were its only reaction. A product can fall back until its by-product leaves, or until a further step uses it up, which is assumed to take a second. Only the time that a site spends unreacted is counted, so a rate can exceed that step's. The rate includes the wait for a molecule, so it can't exceed the collisions, and methods that all reach that limit may still differ on the barrier. Tunnelling, other conformers and a weakly bound molecule's free gliding are left out, so the spread isn't the whole error. These are single steps on an ideal face, and not rates of growth.", "celsius": [150, 250, 350, 450], "gas_pressure_Pa": 10, "log10_collisions_with_a_site_per_second": [4.2, 4.2, 4.1, 4.1], "the_whole_molecule": {"vibrations": "calculated", "entropy_of_adsorption_J_per_mol_K_at_250_C_and_1_bar": -199, "desorption": {"log10_prefactor_per_second_at_250_C": 18.4, "arrhenius_activation_energy_eV_at_250_C": {"r²SCAN+rVV10": 0.82, "rev-vdW-DF2": 0.72, "optB88-vdW": 1.03, "HSE06-D3(BJ)": 0.94, "ωB97M-V": 0.9}, "log10_rate_constant_per_second": {"r²SCAN+rVV10": [8.6, 10.5, 11.8, 12.6], "rev-vdW-DF2": [9.8, 11.5, 12.6, "at once"], "optB88-vdW": [6.1, 8.5, 10.1, 11.2], "HSE06-D3(BJ)": [7.2, 9.3, 10.8, 11.8], "ωB97M-V": [7.7, 9.7, 11.1, 12.1], "spread": [3.7, 3.0, 2.5, null]}}, "log10_share_of_sites_taken_if_it_did_not_react": {"r²SCAN+rVV10": [-4.4, -6.3, -7.6, -8.5], "rev-vdW-DF2": [-5.6, -7.3, -8.4, -9.2], "optB88-vdW": [-1.9, -4.3, -5.9, -7.1], "HSE06-D3(BJ)": [-2.9, -5.1, -6.6, -7.7], "ωB97M-V": [-3.4, -5.5, -7.0, -8.0], "spread": [3.7, 3.0, 2.5, 2.1]}}, "reactions": [{"equation": "N–H* + Ti(NMe₂)₄ → N–Ti(NMe₂)₃* + HNMe₂", "vibrations": "calculated", "over_its_transition_state_from_the_bound_molecule": {"log10_prefactor_per_second_at_250_C": 10.4, "arrhenius_activation_energy_eV_at_250_C": {"r²SCAN+rVV10": 0.42, "rev-vdW-DF2": 0.46, "optB88-vdW": 0.45, "HSE06-D3(BJ)": 0.47, "ωB97M-V": 0.57}, "log10_rate_constant_per_second": {"r²SCAN+rVV10": [5.3, 6.3, 7.0, 7.4], "rev-vdW-DF2": [4.9, 6.0, 6.7, 7.2], "optB88-vdW": [5.1, 6.1, 6.8, 7.3], "HSE06-D3(BJ)": [4.7, 5.8, 6.6, 7.1], "ωB97M-V": [3.6, 4.9, 5.8, 6.4], "spread": [1.7, 1.4, 1.2, 1.0]}}, "log10_reverse_rate_constant_per_second": {"r²SCAN+rVV10": [9.4, 10.2, 10.7, 11.0], "rev-vdW-DF2": [10.0, 10.6, 11.0, 11.4], "optB88-vdW": [9.5, 10.3, 10.7, 11.1], "HSE06-D3(BJ)": [9.4, 10.1, 10.6, 11.0], "ωB97M-V": [7.6, 8.7, 9.4, 10.0], "spread": [2.4, 1.9, 1.6, 1.4]}, "desorption_of_its_by_product": "at once", "log10_chance_that_a_colliding_molecule_reacts_before_it_leaves": {"r²SCAN+rVV10": [-3.3, -4.2, -4.8, -5.2], "rev-vdW-DF2": [-4.9, -5.5, -5.9, -6.1], "optB88-vdW": [-1.1, -2.4, -3.3, -3.9], "HSE06-D3(BJ)": [-2.4, -3.5, -4.2, -4.7], "ωB97M-V": [-4.1, -4.8, -5.3, -5.7], "spread": [3.8, 3.1, 2.6, 2.2]}, "log10_rate_per_site_per_second": {"r²SCAN+rVV10": [0.9, 0.0, -0.7, -1.1], "rev-vdW-DF2": [-0.7, -1.3, -1.7, -2.0], "optB88-vdW": [3.1, 1.8, 0.9, 0.2], "HSE06-D3(BJ)": [1.8, 0.7, -0.1, -0.6], "ωB97M-V": [0.2, -0.7, -1.2, -1.5], "spread": [3.8, 3.1, 2.6, 2.2]}}]}, "run_times": ["placing of the adsorbate's starts, by geometry alone: 10 s on 4 vCPUs (Intel Xeon).", "relaxations with a learned potential, and not DFT, 2 runs (142 atoms): 1 to 53 s each on one shared H100.", "anneals by molecular dynamics, and relaxations with a learned potential, and not DFT, 2 runs (132 to 142 atoms): 27 to 34 s each on one shared H100.", "search for poses with the learned potential PET-MAD-S 1.6.0 and D3 (142 atoms): 1,598 s on 16 vCPUs (AMD EPYC).", "r²SCAN+rVV10 relaxation, with the learned potential PET-MAD choosing the steps, 13 runs (105 to 142 atoms): 31 to 505 s each on 16 vCPUs (AMD EPYC, Intel Xeon).", "r²SCAN+rVV10 single point, with a search for lower electronic states, 10 runs (105 to 142 atoms): 36 to 214 s each on 16 vCPUs (AMD EPYC, Intel Xeon).", "r²SCAN+rVV10 relaxation of a molecule in the DFT code, with the learned potential PET-MAD choosing the steps (37 atoms): 49 s on 16 vCPUs (AMD EPYC).", "r²SCAN+rVV10 single point of a molecule in the DFT code, with a search for lower electronic states (37 atoms): 38 s on 16 vCPUs (AMD EPYC).", "search for the step's paths with the learned potential PET-MAD and D3(BJ) (142 atoms): 5,042 s on 32 vCPUs (AMD EPYC).", "first guesses at the step's saddles with the learned potential PET-MAD and D3(BJ) (142 atoms): 533 s on 16 vCPUs (AMD EPYC).", "searches for saddles and their ends with a learned potential, and not DFT, 3 runs (142 atoms): 35 to 158 s each on one shared H100.", "turning groups about their bonds, with no energies: 5 s on 4 vCPUs (Intel Xeon).", "checks of the proposed structures with the learned potential PET-MAD and D3(BJ) (142 atoms): 805 s on 8 vCPUs (AMD EPYC).", "r²SCAN+rVV10 search for saddles and their ends in the DFT code, with the learned potential PET-MAD choosing the steps (142 atoms): 1,391 s on 32 vCPUs (Intel Xeon).", "r²SCAN+rVV10 relaxation of a molecule in the DFT code, with the learned potential PET-MAD choosing the steps (10 atoms): 26 s on 8 vCPUs (Intel Xeon).", "r²SCAN+rVV10 single point of a molecule in the DFT code, with a search for lower electronic states (10 atoms): 50 s on 8 vCPUs (Intel Xeon).", "rev-vdW-DF2 single point of a molecule in the DFT code, with a search for lower electronic states (37 atoms): 25 s on 16 vCPUs (AMD EPYC).", "optB88-vdW single point of a molecule in the DFT code, with a search for lower electronic states (37 atoms): 37 s on 16 vCPUs (AMD EPYC).", "HSE06-D3(BJ) single point of a molecule in the DFT code, with a search for lower electronic states (37 atoms): 53 s on 16 vCPUs (AMD EPYC).", "ωB97M-V single point of a molecule in the DFT code, with a search for lower electronic states (37 atoms): 157 s on 16 vCPUs (AMD EPYC).", "rev-vdW-DF2 single point of a molecule in the DFT code, with a search for lower electronic states (10 atoms): 49 s on 8 vCPUs (Intel Xeon).", "optB88-vdW single point of a molecule in the DFT code, with a search for lower electronic states (10 atoms): 49 s on 8 vCPUs (Intel Xeon).", "HSE06-D3(BJ) single point of a molecule in the DFT code, with a search for lower electronic states (10 atoms): 60 s on 8 vCPUs (Intel Xeon).", "ωB97M-V single point of a molecule in the DFT code, with a search for lower electronic states (10 atoms): 131 s on 8 vCPUs (Intel Xeon).", "rev-vdW-DF2 single point, with a search for lower electronic states, 3 runs (105 to 142 atoms): 25 to 95 s each on 16 vCPUs (AMD EPYC, Intel Xeon).", "optB88-vdW single point, with a search for lower electronic states, 3 runs (105 to 142 atoms): 31 to 47 s each on 16 vCPUs (AMD EPYC).", "HSE06-D3(BJ) single point, with a search for lower electronic states (105 atoms): 18 s on one H200.", "ωB97M-V single point, with a search for lower electronic states (105 atoms): 30 s on one H100.", "rev-vdW-DF2 single points on 4 structures in the DFT code, with a search for lower electronic states (142 atoms): 166 s on 16 vCPUs (AMD EPYC).", "optB88-vdW single points on 4 structures in the DFT code, with a search for lower electronic states (142 atoms): 202 s on 16 vCPUs (AMD EPYC).", "HSE06-D3(BJ) single points on 4 structures in the DFT code, with a search for lower electronic states (142 atoms): 1,328 s on 16 vCPUs (Intel Xeon).", "ωB97M-V single points on 4 structures in the DFT code, with a search for lower electronic states (142 atoms): 2,522 s on 16 vCPUs (AMD EPYC).", "r²SCAN+rVV10 force constants by finite differences in the DFT code, 22 runs (37 to 142 atoms): 62 to 1,333 s each on 16 vCPUs (AMD EPYC, Intel Xeon).", "HSE06-D3(BJ) single point, with a search for lower electronic states, 2 runs (132 to 142 atoms): 200 to 397 s each on 16 vCPUs (Intel Xeon).", "ωB97M-V single point, with a search for lower electronic states, 2 runs (132 to 142 atoms): 473 to 621 s each on 16 vCPUs (AMD EPYC).", "r²SCAN+rVV10 force constants by finite differences in the DFT code (10 atoms): 538 s on 8 vCPUs (Intel Xeon)."]}